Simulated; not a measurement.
{"formula": "K3BiTa2O9", "space_group": "P-3m1", "property": "refractive index and optical absorption", "method": {"name": "r²SCAN by independent particles, moved to HSE06's gap, without excitons, local fields, phonons or spin–orbit coupling", "program": "dft", "known_error": "In our tests on 54 crystals with direct gaps over 1.2 eV, it missed the refractive index measured below the gap by 3% on average, while Abbe numbers were about a quarter too high, and absorption near the edge was often only half the measured."}, "notes": ["If p, d or f levels of Bi form a band edge, spin–orbit coupling mixes them, which can brighten a weak or forbidden transition, though not one that parity forbids, and can shrink the spread between polarisations.", "The onsets share the error of HSE06's gap. In our tests on 25 oxides of early transition metals to which it gave 2 to 4 eV, HSE06 missed the measured gap, mostly an edge of absorption, by 0.4 eV on average, and was usually too wide.", "Coordinates of k are in the reciprocal axes of the conventional cell.", "The remaining notes are on the crystal's structure and ground state.", "The gap in r²SCAN is typically 20 to 30% too narrow, by our tests."], "values": {"refractive_index_at_long_wavelengths": 2.1, "electronic_permittivity": 4.43, "refractive_index_at_589_nm": 2.18, "refractive_index_at_589_nm_by_polarisation": {"across c": 2.18, "along c": 2.17}, "birefringence_at_long_wavelengths": 0.004, "birefringence_at_589_nm": 0.006, "abbe_number": 20, "onset_of_direct_absorption_at_1_per_μm_eV": 3.85, "onset_above_band_gap_eV": 0.87, "onset_of_direct_absorption_at_10_per_μm_eV": 4.18, "direct_absorption_at_589_nm_per_μm": 0, "efficiency_of_an_ideal_solar_cell_0.5_μm_thick_by_direct_absorption_percent": 0.6}, "structure": {"cell": {"a": 5.716, "c": 7.007}, "sites": [["K", "1a", 0, 0, 0], ["K", "2d", "1/3", "2/3", 0.3346], ["Bi", "1b", 0, 0, 0.5], ["Ta", "2d", "1/3", "2/3", 0.8386], ["O", "3e", 0.5, 0, 0], ["O", "6i", 0.171, 0.829, 0.674]], "relaxed_in": "r²SCAN", "starting_structure": "a calculated one from the Alexandria database"}, "ground_state": {"method": "r²SCAN", "program": "dft", "energy_above_hull_meV_per_atom": 22, "magnetic_order": "none"}, "notes_on_the_results": {"notes": ["Every transition is moved up by 1.05 eV, which makes the least direct gap 3.31 eV, as in HSE06. The band gap in HSE06 is 2.98 eV, and without phonons nothing is absorbed between the two.", "The transition across r²SCAN's least direct gap, at a point near k = (0.38, 0.25, 0), is forbidden or nearly so: its Kane energy 2|p|²/m is under 0.01 eV. The first transition at that point whose mean Kane energy is 1 eV or more lies 1.85 eV higher.", "Direct absorption that is under 1 per μm, but can still matter in a thick piece, begins at the least direct gap of 3.31 eV.", "Some polarisation reaches 1 per μm at 3.81 eV, and at 4.01 eV all of them do, a spread of 0.21 eV. By axis, it is first reached at 3.81 eV across c and 4.01 eV along c.", "Up to 10 eV, the mean ε₂, smoothed by 0.1 eV, has peaks of 5.2 at 4.4 eV, 7.0 at 6.8 eV and 1.7 at 8.6 eV.", "Sunlight (AM1.5G) offers 2.0 mA/cm² above the band gap of 2.98 eV, of which a film 500 nm thick on a mirror, with no reflection at its front, absorbs 0.2 by direct transitions. With only the radiative loss of a perfect absorber with that gap, a film's efficiency would be 0.6%. With so indirect a gap a real film also absorbs with a phonon's help, as silicon does, and could be far more efficient."]}, "run_times": {"this_property": ["HSE06 single point with band energies (15 atoms, 4×4×4 k-mesh, bands at 4 k-points): 42 s on 16 vCPUs (Intel Xeon).", "r²SCAN single point with independent-particle optics (15 atoms, 100 k-points, 115 bands, k·p interpolation between the k-points): 1.8 min on 4 vCPUs (Intel Xeon).", "r²SCAN single point with independent-particle optics (15 atoms, 100 k-points, 1 k-point for the optics, 32 empty bands): 18 s on 4 vCPUs (Intel Xeon).", "Together these used 19 vCPU-minutes."]}}